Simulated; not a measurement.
{"formula": "Fe3Al", "space_group": "Pm-3n", "property": "electric field gradients and quadrupole couplings", "method": {"name": "r²SCAN", "program": "dft", "known_error": "In our tests on 74 crystals, none a known magnet or with a U, 83 quadrupole couplings lay typically 10% from the measured ones, but small ones can be far off, and in four salts with nearly degenerate d orbitals Fe's Mössbauer splittings were mostly 1.6 to 3 times too large."}, "notes": ["The gradients are for atoms at rest. Vzz is the tensor's principal value of largest size.", "The gradients are those of the magnetic state, whose order, uneven filling of the orbitals or slight distortion can give a site a gradient or an asymmetry that the structure's symmetry forbids. Where it makes a site's atoms differ, the largest is given.", "The remaining notes are on the crystal's structure and ground state.", "r²SCAN puts the magnetic metals Cr, Fe and Co too low in energy beside many of their compounds, so one that has been made can seem unstable, most of all where that element is among its competing phases.", "r²SCAN can give a metal moments that are too large, or that the real one lacks, and can choose the wrong order."], "caution": "The crystal's structure or ground state is in some doubt; see the notes after the results.", "structure": {"cell": {"a": 4.616}, "sites": [["Fe", "6c", 0.25, 0, 0.5], ["Al", "2a", 0, 0, 0]], "relaxed_in": "r²SCAN", "starting_structure": "a calculated one from the Alexandria database"}, "values": {"sites": {"Fe": {"Vzz_1e21_V_per_m2": -5.11, "asymmetry": 0.0, "Vzz_axis": "along ⟨100⟩ (towards a neighbouring Fe)"}, "Al": {"Vzz_1e21_V_per_m2": 0.0}}}, "ground_state": {"method": "r²SCAN", "program": "dft", "energy_above_hull_meV_per_atom": 81, "magnetic_order": "ferromagnetic"}, "notes_on_the_results": {"notes": ["Among the atoms of Fe, Vzz lies along 3 different directions.", "By Löwdin's projections, Fe's d orbitals hold 6.80 electrons, and dxy + dx²−y² − (dxz + dyz)/2 − dz² is −0.12, with z along the axis of Vzz. These counts move charge from anions to cations, so they compare only between sites with like neighbours, and to about 0.03 electron. A positive imbalance makes Vzz more positive, but uneven p orbitals, which aren't counted, often outweigh it.", "The remaining notes are on the crystal's structure and ground state.", "The crystal lies 81 meV per atom above another structure of this formula, one from our own calculations in space group R-3m.", "Another structure of this formula, one from the Materials Project in space group Fm-3m, lies 35 meV per atom below the crystal."]}, "run_times": {"this_property": ["r²SCAN single point with electric field gradients (8 atoms, 4,394 k-points, spin-polarised): 30 s on 16 vCPUs (AMD EPYC).", "r²SCAN single point with electric field gradients (8 atoms, 2,048 k-points, spin-polarised): 58 s on 4 vCPUs (Intel Xeon).", "r²SCAN single point (8 atoms, 11×11×11 k-mesh, spin-polarised): 42 s on 4 vCPUs (AMD EPYC).", "Together these used 15 vCPU-minutes."]}}